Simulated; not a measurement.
{"formula": "Mg6SnO8", "space_group": "Fm-3m", "property": "refractive index and optical absorption", "method": {"name": "r²SCAN by independent particles, moved to HSE06's gap, without excitons, local fields, phonons or spin–orbit coupling", "program": "dft", "known_error": "In our tests on 54 crystals with direct gaps over 1.2 eV, it missed the refractive index measured below the gap by 3% on average, while Abbe numbers were about a quarter too high, and absorption near the edge was often only half the measured."}, "notes": ["The remaining notes are on the crystal's structure and ground state.", "The gap in r²SCAN is typically 20 to 30% too narrow, by our tests."], "values": {"refractive_index_at_long_wavelengths": 1.73, "electronic_permittivity": 2.98, "refractive_index_at_589_nm": 1.74, "abbe_number": 56, "onset_of_direct_absorption_at_1_per_μm_eV": 5.84, "onset_above_band_gap_eV": 0.27, "onset_of_direct_absorption_at_10_per_μm_eV": 6.32, "direct_absorption_at_589_nm_per_μm": 0, "efficiency_of_an_ideal_solar_cell_0.5_μm_thick_by_direct_absorption_percent": 0.0}, "structure": {"cell": {"a": 8.537}, "sites": [["Mg", "24d", 0, 0.25, 0.25], ["Sn", "4a", 0, 0, 0], ["O", "8c", 0.25, 0.25, 0.25], ["O", "24e", 0.2391, 0, 0]], "relaxed_in": "r²SCAN", "starting_structure": "a guess, made by putting other elements into a known structure and scaling its cell"}, "ground_state": {"method": "r²SCAN", "program": "dft", "energy_above_hull_meV_per_atom": 64, "magnetic_order": "none"}, "notes_on_the_results": {"notes": ["Every transition is moved up by 0.91 eV, which makes the least direct gap 5.58 eV, as in HSE06. That is also its band gap.", "The transition across r²SCAN's least direct gap, at Γ, is forbidden or nearly so: its Kane energy 2|p|²/m is under 0.01 eV. The first transition at that point whose mean Kane energy is 1 eV or more lies 0.26 eV higher.", "Up to 13 eV, the mean ε₂, smoothed, has peaks of 1.6 at 8.1 eV and 4.2 at 10.5 eV.", "The onsets share the error of HSE06's gap. In our tests on crystals other than halides to which it gave 4 to 6 eV, HSE06 missed 14 measured band gaps by 0.4 eV on average, nearly always too narrow, and 28 edges of absorption by as much, either way."]}, "run_times": {"this_property": ["HSE06 single point with band energies (15 atoms, 3×3×3 k-mesh, bands at 3 k-points): 13 s on 16 vCPUs (AMD EPYC).", "r²SCAN single point with independent-particle optics, 2 runs (15 atoms, 5×5×5 k-mesh): 7 s (1 k-point for the optics, 26 empty bands) and 40 s (38 empty bands) on 4 vCPUs (AMD EPYC).", "Together these used 6.6 vCPU-minutes."]}}